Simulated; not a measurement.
{"formula": "Mn2PtBr8", "space_group": "C2/m", "property": "effective masses", "method": {"name": "r²SCAN+U+rVV10 without spin–orbit coupling or phonons, as the bare bands' conductivity masses, averaged over each edge's carriers at 300 K", "program": "The DFT code and BoltzTraP2 26.3.1"}, "notes": ["A carrier's mass is the harmonic mean over directions.", "The distance to the next band is the least at one k-point, among the states within 0.1 eV of the edge.", "The masses are averaged over magnetic domains.", "Spin–orbit coupling on its heavy atoms can change the masses markedly.", "The moments are held in their order, which a real crystal may have lost at 300 K. Another order, even of nearly the same energy, can halve or double a heavy mass.", "These masses can depend strongly on the U, and with the same U two codes differed by a quarter in one of our tests. Real carriers in such a crystal may hop as small polarons, which are left out.", "The remaining notes are on the crystal's structure and ground state.", "In our tests on five chlorides and bromides, the gap in r²SCAN with a U was up to 1.5 eV too narrow.", "r²SCAN+U+rVV10 can choose the wrong magnetic order, or give one to a crystal that really has none."], "caution": "Some of these results are doubtful; see the notes after them.", "values": {"electron_mass_mₑ": 13, "electron_masses_by_direction_mₑ": {"at 9° from [101]": 15, "across that direction": 12}, "electron_density_of_states_mass_mₑ": 9.5, "effective_density_of_conduction_states_at_300_K_per_cm3": 7.3e+20, "distance_to_the_next_conduction_band_of_its_spin_eV": 0.0, "hole_mass_mₑ": 4.1, "hole_masses_by_direction_mₑ": {"along [101]": 2.8, "at 26° from c": 4.5, "along b": 6.3}, "hole_density_of_states_mass_mₑ": 6.1, "effective_density_of_valence_states_at_300_K_per_cm3": 3.7e+20, "distance_to_the_next_valence_band_of_its_spin_eV": 0.0}, "structure": {"cell": {"a": 13.706, "b": 7.131, "c": 6.643, "beta": 92.14}, "sites": [["Mn", "4i", 0.1538, 0, 0.4694], ["Pt", "2a", 0, 0, 0], ["Br", "4i", 0.1649, 0, 0.8539], ["Br", "4i", 0.3258, 0, 0.3884], ["Br", "8j", 0.0597, 0.2433, 0.244]], "relaxed_in": "r²SCAN+U+rVV10 (U = 1.7 eV on Mn)", "starting_structure": "a calculated one from the Alexandria database"}, "ground_state": {"method": "r²SCAN+U+rVV10", "program": "dft", "energy_above_hull_meV_per_atom": 77, "magnetic_order": "antiferromagnetic"}, "notes_on_the_results": {"notes": ["The magnetic cell is twice as large as the crystal's primitive cell. That folds the bands, so the next band can be the same one, brought from another wavevector."], "on_the_method": {"known_error": "We have no test on magnets or on bands as narrow as its electrons' and holes', whose masses depend strongly on the functional and the U, and whose real carriers often hop as small polarons."}}, "run_times": {"this_property": ["r²SCAN+U+rVV10 single point with band energies, 6 runs (22 atoms, 72 k-points, spin-polarised): from 22 s (bands at 1 k-point) to 4.7 min (bands at 320 k-points) on 16 vCPUs, summing to 18 min.", "BoltzTraP2, band interpolation and Boltzmann transport (22 atoms, 26 bands, 572 irreducible k-points): 9 s on 4 vCPUs (AMD EPYC).", "Together these used 4.8 vCPU-hours."]}}